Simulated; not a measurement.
{"formula": "Cs2NaSmI6", "space_group": "Fm-3m", "property": "Bader charges", "method": {"name": "r²SCAN+rVV10, with Bader's analysis of the density", "program": "our DFT code", "known_error": "In our tests on ten compounds of lanthanides with 4f in the core, our DFT code's charge on the lanthanide was 0.03 to 0.08 e higher than VASP's, and no other element's differed by more."}, "notes": ["A Bader charge is not an oxidation state: in a salt it's usually smaller, and in an alloy it also counts how the atoms share the space.", "Our own script averages the atoms' charges, and gives any maximum of the density on a bond between two like atoms of a non-metal or metalloid to those atoms.", "The values leave out spin–orbit coupling.", "The remaining notes are on the crystal's structure and ground state.", "Sm is calculated as trivalent, with its 4f electrons held in the core, so their moment and levels are left out. Its PAW file is pslibrary's, regenerated with an added f projector that was set by agreement with VASP.", "Sm's empty 4f level may really lie below the conduction band, and narrow the gap.", "The gap in r²SCAN+rVV10 is usually too narrow, unless a real 4f level lies inside it.", "With spin–orbit coupling a gap in r²SCAN+rVV10 is usually too narrow, so it needn't be nearer the real one than the gap without.", "The ground state's values with spin–orbit coupling are our DFT code's without it, plus the changes that VASP finds in r²SCAN, since our DFT code can't add it with our PAW files that hold 4f electrons in the core."], "caution": "The crystal's structure or ground state is in some doubt; see the notes after the results.", "structure": {"cell": {"a": 12.198}, "sites": [["Cs", "8c", 0.25, 0.25, 0.25], ["Na", "4a", 0, 0, 0], ["Sm", "4b", 0.5, 0.5, 0.5], ["I", "24e", 0.2507, 0, 0]], "relaxed_in": "r²SCAN+rVV10", "starting_structure": "a calculated one from the Open Quantum Materials Database"}, "values": {"mean_charges_e": {"Cs": 0.87, "Na": 0.86, "Sm": 1.89, "I": -0.75}, "mean_basin_volumes_Å3": {"Cs": 45.1, "Na": 9.3, "Sm": 18.9, "I": 55.3}}, "ground_state": {"method": "r²SCAN+rVV10", "program": "our DFT code", "energy_above_hull_meV_per_atom": 15, "magnetic_order_without_4f_moments": "none"}, "notes_on_the_results": {"notes": ["The remaining notes are on the crystal's structure and ground state.", "The ground state's band edges weren't searched for again with spin–orbit coupling, so its gap with that may be too wide."]}, "run_times": {"this_property": ["Our DFT code, r²SCAN+rVV10 single point with Bader charges (10 atoms, 5×5×5 k-mesh): 14 s on 4 vCPUs (AMD EPYC)."]}}